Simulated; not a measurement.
{"formula": "Na3MoO4Cl", "space_group": "P4/nmm", "property": "relaxed structure and ground state", "method": {"name": "r²SCAN", "program": "ABINIT 10.8.3", "in_general": "The crystal is relaxed with density functional theory in ABINIT, a plane-wave PAW code, using r²SCAN, a meta-GGA functional, with spin. DFT starts from a learned potential's guess (PET-MAD or PET-OMat) where that lies near the starting structure, and from the starting structure too where the guess goes far. A few collinear magnetic orders are tried wherever a moment survives, and the relaxation keeps the starting symmetry unless such an order lowers it. All this is at 0 K, for perfectly ordered crystals, without zero-point energy, spin–orbit coupling, a Hubbard U or long-range dispersion forces. ABINIT's PAW files are the JTH set, which was made with PBE.", "caveats": ["With this program's PAW files, the formation energies of some oxides, nitrides and fluorides lay 0.04 to 0.07 eV per atom from another program's in tests."]}, "structure": {"origin_choice": 2, "cell": {"a": 7.472, "c": 5.32}, "sites": [["Na", "2c", 0.25, 0.25, 0.358], ["Na", "4d", 0, 0, 0], ["Mo", "2b", 0.75, 0.25, 0.5], ["O", "8i", 0.25, 0.5605, 0.2995], ["Cl", "2c", 0.25, 0.25, 0.8432]], "relaxed_in": "r²SCAN", "starting_structure": "a measured one from the Crystallography Open Database", "before_relaxation": {"space_group": "P4/nmm", "origin_choice": 2, "cell": {"a": 7.494, "c": 5.341}, "sites": [["Na", "2c", 0.25, 0.25, 0.3642], ["Na", "4d", 0, 0, 0], ["Mo", "2b", 0.75, 0.25, 0.5], ["O", "8i", 0.25, 0.5616, 0.3025], ["Cl", "2c", 0.25, 0.25, 0.8478]]}}, "values": {"volume_Å3_per_atom": 16.5, "density_g_per_cm3": 2.96, "formation_energy_eV_per_atom": -2.195, "band_gap_eV": 4.79, "least_direct_gap_eV": 4.81, "magnetic_order": "none"}, "measured": ["Measured at an unlisted temperature: a = 7.494 Å and c = 5.341 Å (Han et al., Journal of Solid State Chemistry, 2016; COD 1561543). The relaxed volume is 1.0% smaller. In the measured cell, the relaxed fractional coordinates put every atom within 0.04 Å of its measured place."], "notes_on_the_results": {"notes": ["Relaxed Na₃MoO₄Cl: space group P4/nmm, 18 atoms in the primitive cell, 16.50 Å³ per atom, 2.96 g/cm³", "Neighbours: Na1 has 4 O at 2.34 Å and 2 Cl at 2.58 and 2.74 Å [NaO₄Cl₂ octahedron, angles 82 to 98°]. Na2 has 4 O at 2.50 Å and 2 Cl at 2.77 Å [NaO₄Cl₂ octahedron, angles 79 to 101°]. Mo has 4 O at 1.77 Å [MoO₄ tetrahedron]. O has 1 Mo at 1.77 Å and 3 Na (1 at 2.34 and 2 at 2.50 Å). Cl has 6 Na (1 at 2.58, 1 at 2.74 and 4 at 2.77 Å). The shortest Na–Na distance is 3.26 Å and Na–Mo 3.75 Å.", "Formation energy: −2.195 eV per atom, from bcc Na (space group Im-3m), bcc Mo (space group Im-3m), O₂ molecules and Cl₂ molecules.", "Magnetism: no moments survive from a start with parallel spins.", "Band gap (r²SCAN): 4.79 eV, indirect, from A to Γ. The least direct gap is 4.81 eV, at Γ."]}, "run_times": {"this_calculation": ["ABINIT, r²SCAN single point, 2 runs (18 atoms): 3.0 min (16 k-points, spin-polarised, light settings) and 4.2 min (72 k-points) on 16 vCPUs (AMD EPYC).", "The learned potential PET-OMat, finite-difference Hessian to precondition DFT's relaxation (18 atoms): 10 s on 4 vCPUs (AMD EPYC).", "ABINIT, r²SCAN relaxation (18 atoms, 16 k-points, 4 steps): 7.9 min on 16 vCPUs (AMD EPYC).", "ABINIT, r²SCAN single point with band energies (18 atoms, 45 k-points, bands at 62 k-points): 5.1 min on 16 vCPUs (AMD EPYC).", "Together these used 5.4 vCPU-hours."]}}